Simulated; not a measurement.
{"what": "The passage of one Nb atom through monolayer 1H-MoSe₂ with no defect.", "series": ["Metals through monolayer 1H-MoSe₂ with no defect (the metal changes)", "Nb through openings in monolayer 1H-MoSe₂ (the opening changes)", "Nb through sheets with no defect (the sheet changes)"], "method": "Plane-wave PAW DFT in our DFT code, with a smooth cutoff about 450 eV, Gaussian smearing of 0.01 eV, a dipole correction and a search for lower electronic states at each minimum and top. Structures, and every value that names no other method, are from r²SCAN+rVV10 on Γ alone, at its own lattice constant. The values of HSE06+rVV10, rev-vdW-DF2, RPBE are single points at those structures, and not their own minima or saddles. HSE06's rVV10 has our DFT code's own fitted damping. RPBE has no dispersion. Each value under energies includes the change that r²SCAN+rVV10 gave on a Γ-centred 3×3 k-mesh. The periodic cell is neutral, with one guest, and the sheet free-standing, with no substrate, metal film or field. Energies are static, with no zero-point or thermal terms, and with collinear spin and no spin–orbit coupling.", "search": "The learned potential PET-MAD-S 1.6 proposed the structures: it dropped the atom on up to ten spots of each face (or of one, where they're alike) and put it at 16 random places in the sheet, all within 2.5 Å of the cell's middle, and relaxed 10 ways through, of which 1 had its minima relaxed in DFT. The minima and tops given here were then relaxed in r²SCAN+rVV10, with every atom free and the cell fixed, the tops by a climbing elastic band. The atom was also dropped on any of the usual sites that those lacked in r²SCAN+rVV10 itself. The path is the lowest over all those hops, which may be joined through copies by symmetry. Hops that looked far lower than the highest weren't climbed. No search was made for a path on which one of the sheet's atoms goes on in the guest's place, so a lower route may exist.", "lab_check": "The barriers are unchecked, as we found no measured one for a metal's passage through a known opening. Against related measurements, mostly on supported sheets or bulk crystals, r²SCAN+rVV10 missed two of our marks. Taking a top under the free atom's energy plus 0.3 eV as passable, it gave 4 of 5 reported outcomes (3 of them inferred with DFT's help), but not the only one that was blocked, Au at bilayer silica. For K on graphene it gave a binding 46% (0.46 eV) stronger, and a height just over 7% lower, than those on graphite, against marks of 25% and 7%. It met our marks on 6 bond lengths in graphene's holes (1.2% off on average; 4 are EXAFS fits of N-doped carbon powders) and on adatoms' sites and magnetism (5 of 6 right, but not Co's site).", "known_errors": "The search can miss a lower path or minimum. A second one, with other random starts and twice the effort, moved 5 of 58 random cases' barriers by over 0.1 eV: one down by 0.4 eV (53%), and four up by 8 to 14%. Another learned potential led DFT to a barrier over 0.1 eV lower in 2 of 27 (by 4 to 5%), and to such a deeper minimum in 1 of 28 (by 7% of its binding). Cells about twice as large moved 10 barriers by 0.05 eV on average (1.5% of their mean, but 45% of the smallest), and their binding energies by up to 7%, though the cases that depend most on the k-mesh weren't among them. In 4 cases VASP, on the same structures, differed by up to 0.02 eV in the barrier (at most 8%) and up to 0.13 eV in the binding energy (29% of that one).", "definitions": "A minimum counts if the guest has pulled none of the sheet's atoms from its place, or else only where no other was found. A landing is the lowest such one that an atom dropped from that side relaxed into, which can lie within the sheet, or at which the proposed paths stopped at over 2.2 Å from the middle on that side, if the way from there has the same top. A barrier is the path's top over that landing, so it leaves out the energy to get away again afterwards. The binding energy is the free atom's and the empty sheet's, less that of the deepest minimum that counts, which needn't lie on the path. A height is over the sheet's middle plane, as that lies about the atom. The solid metal is bcc Nb.", "empty_sheet": {"cell": "Mo27Se54", "unstrained_lattice_constant_A": 3.304, "faces_are_alike": true, "widest_straight_channel_radius_to_the_nuclei_A": 1.91, "cell_moment_muB": {"r²SCAN+rVV10": 0.0, "HSE06+rVV10": 0.0, "rev-vdW-DF2": 0.0, "RPBE": 0.0}, "highest_filled_and_lowest_empty_level_from_the_upper_vacuum_eV": {"r²SCAN+rVV10": [-5.58, -4.01], "HSE06+rVV10": [-5.81, -3.87]}}, "free_atom_moment_muB": {"r²SCAN+rVV10": 5.0, "HSE06+rVV10": 5.0, "rev-vdW-DF2": 5.0, "RPBE": 5.0}, "outcome": "A trap lies on the path, out of which the atom has to climb about 2.5 eV in r²SCAN+rVV10, more than the barrier from above. In r²SCAN+rVV10 the cell's moment is 5 μB at the upper landing and 1 at the top, so the barrier assumes that the spin changes freely on the way. In its deepest minimum the guest has taken the site of one Mo, which it has pushed 2.1 Å away. That minimum still counts, as that atom keeps at least half of its bonds.", "energies": {"barrier_from_above_eV": {"r²SCAN+rVV10": 0.69, "HSE06+rVV10": 0.72, "rev-vdW-DF2": 0.36, "RPBE": 0.56}, "binding_energy_eV": {"r²SCAN+rVV10": 3.22, "HSE06+rVV10": 3.47, "rev-vdW-DF2": 3.78, "RPBE": 2.8}, "top_over_the_free_atom_eV": {"r²SCAN+rVV10": -1.51, "HSE06+rVV10": -1.55, "rev-vdW-DF2": -2.1, "RPBE": -1.14}, "top_over_the_deepest_minimum_eV": {"r²SCAN+rVV10": 1.71, "HSE06+rVV10": 1.92, "rev-vdW-DF2": 1.68, "RPBE": 1.66}, "deepest_minimum_over_the_solid_metal_eV": {"r²SCAN+rVV10": 3.54}, "top_over_the_solid_metal_eV": {"r²SCAN+rVV10": 5.26}}, "agreement": {"barrier_from_above": "The 4 functionals span 0.36 eV (52% of r²SCAN+rVV10's value), and agree on the sign.", "binding_energy": "The 4 functionals span 0.98 eV (30% of r²SCAN+rVV10's value), and agree on the sign.", "top_over_the_free_atom": "The 4 functionals span 0.96 eV (64% of r²SCAN+rVV10's value), and agree on the sign."}, "landing_from_above": {"height_A": 3.07, "nearest_neighbours_A": {"Se": [2.5, 2.5, 2.5], "Mo": [3.06]}, "guest_hirshfeld_moment_muB": 2.8, "guest_bader_charge_e": 0.93, "largest_move_of_a_sheet_atom_A": 0.2, "cell_moment_muB": {"r²SCAN+rVV10": 5.0, "HSE06+rVV10": 5.0, "rev-vdW-DF2": 5.0, "RPBE": 5.0}, "highest_filled_and_lowest_empty_level_from_the_upper_vacuum_eV": {"r²SCAN+rVV10": [-4.29, -3.64], "HSE06+rVV10": [-4.51, -3.52]}}, "deepest_minimum": {"height_A": -0.39, "nearest_neighbours_A": {"Se": [2.52, 2.52, 2.55, 2.56, 2.63], "Mo": [2.54, 3.0, 3.04, 3.31]}, "guest_hirshfeld_moment_muB": 0.13, "guest_bader_charge_e": 1.36, "sheet_bonds_opened": ["Mo–Se from 2.53 to 4.10 Å", "Mo–Se from 2.53 to 4.07 Å", "Mo–Se from 2.53 to 3.65 Å", "Mo–Se from 2.53 to 4.80 Å"], "sheet_bonds_made": ["Mo–Se from 4.16 to 2.56 Å"], "largest_move_of_a_sheet_atom_A": 2.06, "cell_moment_muB": {"r²SCAN+rVV10": 1.0, "HSE06+rVV10": 1.0, "rev-vdW-DF2": 1.0, "RPBE": 1.0}, "highest_filled_and_lowest_empty_level_from_the_upper_vacuum_eV": {"r²SCAN+rVV10": [-5.03, -4.56], "HSE06+rVV10": [-5.33, -4.4]}}, "top_of_the_path": {"height_A": 2.43, "nearest_neighbours_A": {"Se": [2.38, 2.42, 2.45], "Mo": [2.56]}, "guest_hirshfeld_moment_muB": 0.42, "guest_bader_charge_e": 1.08, "sheet_bonds_opened": ["Mo–Se from 2.53 to 3.46 Å"], "largest_move_of_a_sheet_atom_A": 0.79, "cell_moment_muB": {"r²SCAN+rVV10": 1.0, "HSE06+rVV10": 1.0, "rev-vdW-DF2": 1.0, "RPBE": 1.0}, "highest_filled_and_lowest_empty_level_from_the_upper_vacuum_eV": {"r²SCAN+rVV10": [-4.49, -4.0], "HSE06+rVV10": [-4.76, -3.78]}, "energy_of_bending_the_sheet_alone_eV": 2.92}, "lower_minimum_with_an_atom_of_the_sheet_out_of_its_place": {"under_the_deepest_that_counts_eV": 0.75, "height_A": 2.04, "from_the_axis_A": 1.15, "nearest_neighbours_A": {"Se": [2.32, 2.65, 2.65], "Mo": [2.69, 2.69, 3.23]}, "sheet_bonds_opened": ["Mo–Se from 2.53 to 4.09 Å", "Mo–Se from 2.53 to 4.59 Å", "Mo–Se from 2.53 to 4.60 Å"]}, "path": {"about": "From above to below, in r²SCAN+rVV10, without the finer mesh. Energies count from the landing from above, and the images' include the smearing's entropy.", "steps": [{"minimum_eV": 0.0, "height_A": 3.07, "nearest_neighbours_A": {"Se": [2.5, 2.5, 2.5], "Mo": [3.06]}}, {"hop": "climbed", "top_eV": 0.67, "images_height_A": [3.07, 2.43, 1.99, 1.76, 1.78, 1.71, 1.93, 2.04], "images_eV": [0.0, 0.67, 0.31, 0.07, 0.0, -0.68, -1.42, -1.81], "images_cell_moment_muB": [5.0, 1.0, 1.0, 1.0, 1.0, 1.0, 1.0, 1.0]}, {"minimum_eV": -1.81, "height_A": 2.04, "nearest_neighbours_A": {"Se": [2.32, 2.65, 2.65], "Mo": [2.69, 2.69, 3.23]}}, {"hop": "climbed", "top_eV": -0.04, "images_height_A": [2.04, 1.79, 1.09, 1.1, 0.89, 0.51, 0.28, 0.16, 0.0], "images_eV": [-1.81, -1.39, -1.06, -0.53, -0.27, -0.22, -0.04, -0.54, -0.77], "images_cell_moment_muB": [1.0, 1.0, 1.0, 1.0, 1.0, 1.0, 1.0, 1.0, 1.0]}, {"minimum_eV": -0.77, "height_A": 0.0, "nearest_neighbours_A": {"Se": [2.52, 2.52, 2.65, 2.65, 2.74, 2.74], "Mo": [2.54, 2.61, 2.71]}}, {"hop": "a copy of another by symmetry", "top_eV": -0.04, "images_height_A": [-0.0, -0.16, -0.28, -0.51, -0.89, -1.1, -1.09, -1.79, -2.04], "images_eV": [-0.77, -0.54, -0.04, -0.22, -0.27, -0.53, -1.06, -1.39, -1.81], "images_cell_moment_muB": [1.0, 1.0, 1.0, 1.0, 1.0, 1.0, 1.0, 1.0, 1.0]}, {"minimum_eV": -1.81, "height_A": -2.04, "nearest_neighbours_A": {"Se": [2.32, 2.65, 2.65], "Mo": [2.69, 2.69, 3.23]}}, {"hop": "a copy of another by symmetry", "top_eV": 0.67, "images_height_A": [-2.04, -1.93, -1.71, -1.78, -1.76, -1.99, -2.43, -3.07], "images_eV": [-1.81, -1.42, -0.68, 0.0, 0.07, 0.31, 0.67, 0.0], "images_cell_moment_muB": [1.0, 1.0, 1.0, 1.0, 1.0, 1.0, 1.0, 5.0]}, {"minimum_eV": 0.0, "height_A": -3.07, "nearest_neighbours_A": {"Se": [2.5, 2.5, 2.5], "Mo": [3.06]}}], "higher_paths_tops_eV": [0.71]}, "structures": {"about": "Cartesian positions in Å, from r²SCAN+rVV10, of the guest and of 24 of the sheet's atoms about its way.", "cell": [[14.866, 8.583, 0.0], [-14.866, 8.583, 0.0], [0.0, 0.0, 17.0]], "empty": ["Mo 4.96 -0.95 0.00", "Mo 3.30 1.91 0.00", "Se 4.96 0.95 1.66", "Se 4.96 0.95 -1.66", "Mo 0.00 1.91 0.00", "Se 1.65 0.95 1.66", "Se 1.65 0.95 -1.66", "Se 0.00 3.81 1.66", "Se 0.00 3.81 -1.66", "Mo 0.00 -3.81 0.00", "Se 1.65 -4.77 1.66", "Se 1.65 -4.77 -1.66", "Mo -1.65 -0.95 0.00", "Se 0.00 -1.91 1.66", "Se 0.00 -1.91 -1.66", "Mo 3.30 -3.81 0.00", "Mo 1.65 -0.95 0.00", "Se 3.30 -1.91 1.66", "Se 3.30 -1.91 -1.66", "Se -3.30 -1.91 1.66", "Se -3.30 -1.91 -1.66", "Mo -3.30 1.91 0.00", "Se -1.65 0.95 1.66", "Se -1.65 0.95 -1.66"], "landing_from_above": ["Nb 1.65 -0.95 3.19", "Mo 4.99 -0.93 0.02", "Mo 3.34 1.92 0.02", "Se 4.99 0.97 1.68", "Se 4.95 0.95 -1.65", "Mo -0.03 1.92 0.02", "Se 1.65 1.11 1.78", "Se 1.65 0.92 -1.56", "Se -0.02 3.85 1.66", "Se 0.00 3.80 -1.66", "Mo 0.00 -3.85 0.02", "Se 1.65 -4.80 1.68", "Se 1.65 -4.77 -1.65", "Mo -1.68 -0.93 0.02", "Se -0.14 -1.99 1.78", "Se 0.03 -1.89 -1.56", "Mo 3.30 -3.85 0.02", "Mo 1.65 -0.95 0.13", "Se 3.44 -1.99 1.78", "Se 3.27 -1.89 -1.56", "Se -3.35 -1.91 1.66", "Se -3.29 -1.90 -1.66", "Mo -3.31 1.91 -0.01", "Se -1.68 0.97 1.68", "Se -1.65 0.95 -1.65"], "deepest_minimum": ["Nb 1.22 -0.78 -0.21", "Mo 5.40 -0.84 -0.16", "Mo 3.24 1.96 -0.04", "Se 4.91 0.98 1.67", "Se 4.95 1.04 -1.76", "Mo -0.05 1.94 -0.07", "Se 1.63 0.98 1.71", "Se 1.58 1.12 -1.83", "Se -0.04 3.82 1.61", "Se -0.04 3.85 -1.71", "Mo -0.07 -3.82 -0.01", "Se 1.49 -4.81 1.72", "Se 1.70 -4.70 -1.55", "Mo -1.82 -0.98 -0.11", "Se -0.19 -1.88 1.61", "Se -0.23 -2.01 -1.86", "Mo 3.28 -3.83 0.26", "Mo 3.32 -0.97 1.21", "Se 3.25 -2.61 2.84", "Se 3.33 -1.81 -1.21", "Se -3.40 -1.91 1.60", "Se -3.44 -1.92 -1.75", "Mo -3.35 1.92 -0.06", "Se -1.71 0.94 1.56", "Se -1.72 0.97 -1.73"], "top_of_the_path": ["Nb 1.41 -0.93 2.57", "Mo 5.00 -0.94 -0.03", "Mo 3.35 1.97 -0.01", "Se 5.00 0.98 1.64", "Se 4.95 0.95 -1.69", "Mo -0.03 1.97 0.11", "Se 1.71 1.38 1.90", "Se 1.63 0.97 -1.56", "Se -0.02 3.93 1.68", "Se -0.01 3.78 -1.64", "Mo -0.05 -3.88 0.12", "Se 1.66 -4.82 1.70", "Se 1.61 -4.73 -1.61", "Mo -1.70 -0.95 0.19", "Se -0.51 -2.29 2.14", "Se 0.05 -1.86 -1.38", "Mo 3.32 -3.85 0.03", "Mo 1.89 -0.93 0.05", "Se 3.46 -2.00 1.76", "Se 3.38 -1.96 -1.68", "Se -3.45 -1.94 1.72", "Se -3.25 -1.88 -1.58", "Mo -3.31 1.91 0.05", "Se -1.69 1.00 1.78", "Se -1.62 0.91 -1.52"]}, "run_times": ["relaxation with r²SCAN+rVV10 in our DFT code (3 atoms): 7 s on 8 vCPUs (AMD EPYC).", "starting structures, relaxed by the learned potential PET-MAD-S 1.6 (81 atoms): 41 s on 4 vCPUs (AMD EPYC).", "r²SCAN+rVV10 relaxations in our DFT code, with searches for lower electronic states, 12 runs (81 to 82 atoms): 140 to 1,343 s each on 16 vCPUs (AMD EPYC, Intel Xeon).", "a search for resting places and paths, by the learned potential PET-MAD-S 1.6 (82 atoms): 1,271 s on 8 vCPUs (AMD EPYC).", "r²SCAN+rVV10 climbing elastic band in our DFT code, with a search for lower electronic states at its top, 6 runs (82 atoms): 1,237 to 4,175 s each on 16 vCPUs (AMD EPYC, Intel Xeon 6975P-C).", "single points in our DFT code, with searches for lower electronic states, by r²SCAN+rVV10, rev-vdW-DF2, RPBE, 5 runs (1 to 82 atoms): 61 to 2,988 s each on 16 vCPUs (AMD EPYC, Intel Xeon).", "HSE06+rVV10 single point in our DFT code, started from r²SCAN+rVV10's, with searches for lower electronic states, 2 runs (82 atoms): 2,489 to 3,980 s each on 16 vCPUs (Intel Xeon).", "HSE06+rVV10 single point in our DFT code, started from r²SCAN+rVV10's, with searches for lower electronic states, 2 runs (81 to 82 atoms): 45 to 65 s each on one H100.", "single points in our DFT code, with searches for lower electronic states, by r²SCAN+rVV10 (81 atoms): 331 s on 16 vCPUs (Intel Xeon).", "HSE06+rVV10 single point in our DFT code, started from r²SCAN+rVV10's, with searches for lower electronic states (1 atoms): 25 s on one H200.", "r²SCAN+rVV10 relaxation of the solid metal in our DFT code (1 atoms): 9 s on 8 vCPUs (AMD EPYC)."]}